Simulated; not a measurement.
{"material": "amorphous Zn₇₉Sn₂₁ oxide", "nominal_atomic_percent": {"O": 54.75, "Sn": 9.5, "Zn": 35.75}, "how_its_cells_were_made": "The learned potential PET-MAD-S 1.6 cooled 6 melts of about 100 atoms (starting temperature 2900 to 3400 K) at 63 to 220 K/ps, with its pressure corrected to DFT's, to 45% of their starting temperature, and then to 300 K in a few ps. VASP, in r²SCAN+rVV10 without spin, then relaxed each glass's atoms and volume at 0 K. Springs kept the hot anions from pairing. So fast a quench leaves more disorder than a real glass has, and the composition may really crystallise or unmix.", "cell": "Number 5 of 6. One cell's values scatter about the glass's.", "atoms_in_the_cell": {"O": 53, "Sn": 9, "Zn": 35}, "structure": {"method": "A learned potential's quench, last relaxed in r²SCAN+rVV10 by our DFT code.", "cubic_cell_side_angstrom": 10.687, "positions_angstrom": {"O": [[9.4, 0.73, 3.97], [0.33, 2.98, 1.83], [3.6, 3.44, 5.59], [10.18, 4.28, 9.69], [6.31, 1.48, 3.98], [3.95, 9.63, 8.69], [3.33, 1.96, 2.97], [9.87, 6.36, 6.91], [1.1, 2.77, 4.53], [8.84, 3.46, 4.54], [6.47, 7.85, 8.78], [5.14, 8.88, 6.45], [10.6, 5.79, 1.21], [7.81, 5.44, 8.78], [4.64, 6.77, 4.68], [8.27, 4.27, 1.38], [6.31, 3.48, 6.6], [6.67, 9.79, 1.69], [3.72, 0.65, 6.01], [8.5, 9.2, 7.51], [9.68, 0.62, 9.29], [7.2, 6.77, 6.17], [7.67, 6.97, 3.23], [8.88, 0.93, 6.65], [7.09, 9.59, 4.43], [4.47, 2.93, 8.64], [3.97, 10.28, 0.81], [2.71, 4.45, 10.55], [0.71, 0.51, 6.17], [10.58, 3.54, 6.7], [2.76, 5.1, 2.81], [7.38, 6.68, 0.68], [8.47, 1.28, 1.43], [4.79, 5.7, 8.05], [1.27, 9.42, 0.01], [10.38, 5.65, 4.02], [2.33, 7.05, 9.87], [4.19, 9.63, 3.58], [6.96, 10.58, 9.66], [9.45, 7.33, 9.57], [4.44, 7.56, 0.73], [9.42, 9.41, 1.61], [0.89, 8.87, 7.93], [2.04, 7.79, 2.43], [1.16, 10.64, 2.91], [5.53, 2.18, 0.89], [1.76, 5.59, 7.23], [6.15, 0.72, 7.16], [7.35, 2.82, 9.31], [10.03, 8.67, 5.11], [2.13, 8.53, 5.54], [5.84, 4.26, 3.38], [5.6, 4.8, 10.51]], "Sn": [[5.97, 9.65, 8.15], [4.77, 2.2, 6.84], [6.17, 4.26, 8.59], [3.13, 8.86, 10.35], [8.97, 5.61, 10.61], [8.24, 7.2, 7.85], [10.29, 10.36, 7.71], [7.66, 0.3, 3.02], [10.09, 2.02, 5.44]], "Zn": [[3.07, 6.09, 1.03], [0.53, 7.9, 9.66], [10.42, 1.2, 2.27], [8.52, 9.83, 5.64], [5.01, 8.88, 2.04], [6.45, 7.64, 4.57], [3.02, 0.13, 2.43], [7.98, 8.18, 1.66], [5.21, 6.86, 6.65], [0.63, 9.03, 1.8], [4.19, 4.93, 4.24], [9.28, 7.24, 4.2], [7.46, 2.73, 0.52], [0.83, 7.42, 6.53], [0.86, 4.14, 0.31], [5.69, 0.37, 0.31], [1.76, 4.05, 6.05], [1.03, 6.23, 2.79], [5.31, 10.39, 5.03], [0.84, 9.82, 4.66], [6.93, 3.31, 4.77], [3.0, 5.51, 8.77], [0.07, 4.95, 8.08], [8.79, 10.46, 0.05], [6.86, 5.41, 2.19], [3.21, 7.95, 4.04], [5.79, 6.71, 10.19], [5.15, 2.52, 2.74], [2.65, 1.66, 4.81], [9.5, 4.94, 5.66], [3.15, 9.48, 6.87], [1.97, 3.34, 2.77], [7.88, 1.36, 8.31], [4.28, 3.33, 10.63], [9.7, 4.22, 2.72]]}}, "density": {"method": "The volume that VASP's r²SCAN+rVV10 gave after the learned potential's quench.", "known_error": "It was 4% from the measured density (root mean square) in 45 oxide glasses and dense films.", "g_per_cm3": 5.72}, "thermal_conductivity": {"method": "Calculated by the harmonic theory of Allen and Feldman, in r²SCAN+rVV10 without spin, by our plane-wave PAW DFT code. That relaxed the cell's atoms again at its volume, to 0.003 eV/Å, and found its force constants by perturbation theory, at 500 eV and Γ. They were interpolated to 4×4×4 wavevectors, with the long-ranged forces of the Born charges. A mode's diffusivity sums its couplings to the others by the heat flux, and we gave that sum's delta function a Gaussian's standard deviation of 0.98 meV, which is four spacings of the lower half of the modes. The modes have Bose–Einstein statistics, and the structure is frozen at every temperature. Anharmonicity, the long free paths of sound waves, any electrons' heat and a film's interfaces are left out.", "known_error": "It usually reads low, and it failed its check on films. For about 55 bulk oxide glasses at room temperature, it gave a median 0.8 of the measured value, and 0.65 to 1.1 for eight in ten. About a quarter of those were measured as diffusivities, which we multiplied by our own heat capacities. For 19 oxide and nitride films the median was 0.8 too, but that range was 0.5 to 1.6, and it predicted the changes between one laboratory's films no better than assuming none. In–Zn and In–Ga–Zn oxides read 0.45 to 0.75, and no oxide of Hf or Zr could be checked. Other temperatures are nearly unchecked, and the cold values can be much lower still, as Si₃N₄'s was at 100 K.", "cautions": ["Some of these results are doubtful; see the notes after them."], "at_300_k_w_per_m_k": 0.746, "along_x_y_and_z_at_300_k_w_per_m_k": [0.745, 0.77, 0.724], "by_temperature_w_per_m_k": {"100 K": 0.439, "150 K": 0.563, "200 K": 0.648, "250 K": 0.706, "300 K": 0.746, "400 K": 0.795, "500 K": 0.821, "600 K": 0.837}, "notes_on_the_results": {"cautions": ["In this cell, the Bragg reflections are near or over our limit for a glass, so there may be some crystalline order."]}}, "dielectric_response": {"method": "Perturbation theory in r²SCAN+rVV10 by our DFT code, on a shifted 2×2×2 mesh, with the ions' part from the harmonic modes at Γ. One soft mode can dominate that part in a cell.", "known_error": "These weren't themselves checked against measurements. In 356 oxide cells both constants were a median 2% above those of a method in VASP, whose static constant erred by about 25% against measured oxides. That one was 1.6 to 1.8 times too high for five of nine films with much La or Zr, and only 0.4 to 0.6 of the four highest measured constants, those of Nb₂O₅, SrTa₂O₆, LaLuO₃ and a bismuth borate.", "electronic_dielectric_constant": 4.18, "static_dielectric_constant": 15.9, "mean_born_charges_e": {"O": -2.04, "Sn": 3.82, "Zn": 2.1}}, "notes_on_the_results": {"remarks": ["2 of the 6 melts showed Bragg peaks at first, and ended amorphous only when cooled again, faster."]}, "run_times": ["r²SCAN+rVV10 relaxation, perturbation theory with a field and Allen–Feldman sums in our DFT code (97 atoms): 549 s on 16 vCPUs (AMD EPYC)."]}